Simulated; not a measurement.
{"formula": "Ca2Cu(AsO4)2·2H2O", "space_group": "P2_1/c", "property": "relaxed structure and formation energy", "method": {"name": "r²SCAN", "program": "dft", "known_error": "On oxides and halides in our tests, it missed measured formation enthalpies by 0.07 eV per atom and volumes by 1% on average. Its competing phases and elements may have used any of our builds. Put on one zero, their energies agreed within 0.13 meV per atom in nine of ten, but about one magnetic run in fifty ended in another state."}, "notes": ["The hull is built from a list of measured and predicted phases of these elements, in the same method. Most of those were relaxed by a learned potential and then loosely by DFT, which in a few left the potential's cell as it was.", "In our tests the cohesive energies of 22 transition metals missed by 0.4 eV per atom on average, and a compound carries its elements' errors in proportion.", "The formation energy leaves out zero-point energy, which matters with so much hydrogen.", "A label such as H1 counts that element's sites, in the structure's order.", "Our list of phases has no other structure of this formula, so none was compared.", "r²SCAN can choose the wrong magnetic order, or give one to a crystal that really has none."], "caution": "Some of these results are doubtful; see the notes after them.", "structure": {"cell": {"a": 5.887, "b": 12.777, "c": 5.752, "beta": 110.23}, "sites": [["Ca", "4e", 0.4347, 0.1226, 0.7901], ["Cu", "2a", 0, 0, 0], ["H", "4e", 0.0869, 0.2058, 0.0142], ["H", "4e", 0.2855, 0.1431, 0.2169], ["As", "4e", 0.23, 0.6219, 0.0429], ["O", "4e", 0.0435, 0.1764, 0.5239], ["O", "4e", 0.1744, 0.1357, 0.045], ["O", "4e", 0.2403, 0.538, 0.8136], ["O", "4e", 0.3076, 0.5543, 0.3112], ["O", "4e", 0.4539, 0.7065, 0.0467]], "relaxed_in": "r²SCAN", "before_relaxation": {"source": "a measured one from the Crystallography Open Database", "space_group": "P2_1/c", "cell": {"a": 5.862, "b": 12.785, "c": 5.702, "beta": 109.42}, "sites": [["Ca", "4e", 0.4358, 0.123, 0.7884], ["Cu", "2a", 0, 0, 0], ["H", "4e", 0.103, 0.197, 0.017], ["H", "4e", 0.269, 0.141, 0.145], ["As", "4e", 0.2263, 0.6213, 0.0465], ["O", "4e", 0.0467, 0.1749, 0.5184], ["O", "4e", 0.1739, 0.1361, 0.0441], ["O", "4e", 0.2381, 0.5379, 0.8183], ["O", "4e", 0.3018, 0.5542, 0.3149], ["O", "4e", 0.4468, 0.7067, 0.0496]]}}, "values": {"formation_energy_eV_per_atom": -1.742, "energy_above_hull_meV_per_atom": 0, "cohesive_energy_eV_per_atom": 4.46, "band_gap_eV": 1.72, "gap_is_direct": false, "least_direct_gap_eV": 1.78, "density_g_per_cm3": 3.74, "volume_Å3_per_atom": 10.68, "magnetic_order": "ferromagnetic", "kind_of_order_is_decided_in_this_method": false, "net_moment_μB_per_formula_unit": 1.0, "dimensions_of_bonding": 3, "is_polar": false, "nearest_neighbours_Å": {"H–O": 0.98, "As–O": 1.67, "Cu–O": 1.93, "Ca–O": 2.38}, "neighbours": {"Ca": "7 O at 2.38 to 2.49 Å [1 more O at 3.30 Å]", "Cu": "6 O (2 at 1.93, 2 at 1.99 and 2 at 2.51 Å) [CuO₆ octahedron, uneven bonds, angles 83 to 97°]", "H1": "1 O at 1.02 Å, facing 1 O at 1.53 Å (O–H···O 160°)", "H2": "1 O at 0.98 Å, facing 1 O at 1.85 Å (O–H···O 151°)", "As": "4 O at 1.67 to 1.72 Å [AsO₄ tetrahedron, angles 100 to 115°]", "O1": "1 H at 1.53 Å (bonded to another atom), 1 As at 1.67 Å and 1 Ca at 2.38 Å", "O2": "2 H at 0.98 and 1.02 Å (102° apart), 1 Cu at 1.99 Å and 1 Ca at 2.47 Å", "O3": "1 As at 1.72 Å, 1 Cu at 1.93 Å (As–O–Cu 132°) and 1 Ca at 2.44 Å", "O4": "1 As at 1.69 Å, 2 Ca at 2.40 and 2.43 Å and 1 Cu at 2.51 Å", "O5": "1 As at 1.70 Å and 2 Ca at 2.38 and 2.49 Å"}, "shortest_distances_of_other_pairs_Å": {"Ca–Cu": 3.49, "Ca–Ca": 3.87}, "lowest_mixture_of_other_formulas": [{"formula": "CaCu(AsO4)(OH)", "space_group": "P2_12_12_1", "share_of_atoms": 0.474, "formation_energy_eV_per_atom": -1.757, "structure_is_from": "the Materials Project"}, {"formula": "H2O", "space_group": "Cmc2_1", "share_of_atoms": 0.226, "formation_energy_eV_per_atom": -1.045, "structure_is_from": "the Materials Project"}, {"formula": "Ca5(AsO4)3(OH)", "space_group": "P6_3", "share_of_atoms": 0.165, "formation_energy_eV_per_atom": -2.474, "structure_is_from": "the Materials Project"}, {"formula": "CaAs2O6", "space_group": "P-31m", "share_of_atoms": 0.135, "formation_energy_eV_per_atom": -1.935, "structure_is_from": "the Materials Project"}], "energy_above_that_mixture_meV_per_atom": -3}, "measured": ["Measured at an unlisted temperature: a = 5.862 Å, b = 12.785 Å, c = 5.702 Å and β = 109.42° (Yang et al., The Canadian Mineralogist, 2011; COD 9015786). The relaxed volume is 0.7% larger. In the measured cell, the relaxed fractional coordinates put every atom but H within 0.05 Å of its measured place, and every H within 0.39 Å. A measured place of H is often rough, above all where it was found with X-rays, which hardly see H and put it too near the atom that it is bonded to."], "notes_on_the_results": {"notes": ["DFT reaches this structure both by itself and after a learned potential has taken the relaxation's first steps. No distortion of lower symmetry was looked for, except any that an order of spins or orbitals brings, so the crystal may be unstable against one.", "The lowest orders that were compared lie within 1 meV per magnetic atom of each other, so in this method the crystal would order only below about 10 K, if at all, unless other pairs of spins couple more strongly.", "Through its 7 O, Ca shares edges with 1 Ca, 2 Cu and 1 As, and corners with 2 Ca and 4 As. Through its 6 O, Cu shares edges with 4 Ca, and corners with 4 As. Through its 4 O, As shares an edge with 1 Ca, and corners with 4 Ca and 2 Cu.", "The formation energy is relative to fcc Ca, fcc Cu, H₂ molecules, black As (not its usual form) and O₂ molecules.", "The relaxed crystal is itself among the listed phases, one from the Materials Project, and the Materials Project or the COD lists a sample in its space group.", "The magnetic order is undecided, since the lowest states are too close to rank with confidence.", "The band gap is indirect, from the zone-boundary point k = (0.5, 0, 0) to a point near k = (0.41, 0, −0.48). Both edges of the gap belong to the minority spin. The least direct gap within one spin lies at Γ. Here k is in the reciprocal axes of the conventional cell.", "Without a U, the gap in r²SCAN of a compound with moments on an open d shell can be several times too narrow."]}, "run_times": {"relaxation_and_ground_state": ["The learned potential PET-MAD, first guess at the structure, which DFT may not use (38 atoms): 19 s on 4 vCPUs (AMD EPYC).", "r²SCAN single point, 15 runs (spin-polarised): from 12 s (38 atoms, 24 k-points, light settings) to 45 s (38 atoms, 96 k-points) on 16 vCPUs (AMD EPYC), summing to 5.5 min.", "r²SCAN single point (38 atoms, 24 k-points, light settings): 21 s on 4 vCPUs (AMD EPYC).", "r²SCAN relaxation, 2 runs (38 atoms, spin-polarised): 26 s (24 k-points, 6 steps) and 27 s (18 k-points, 8 steps) on 16 vCPUs (AMD EPYC).", "r²SCAN single point with band energies, 2 runs (38 atoms, 96 k-points, spin-polarised): 40 s (bands at 32 k-points) and 67 s (bands at 85 k-points) on 16 vCPUs (AMD EPYC).", "Together these used 2.2 vCPU-hours."]}}